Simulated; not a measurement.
{"formula": "PrHoH2Br4", "space_group": "P-6m2", "property": "effective masses", "method": {"name": "r²SCAN+rVV10 without spin–orbit coupling or phonons, as the bare bands' conductivity masses, averaged over each edge's carriers at 300 K", "program": "Our DFT code and BoltzTraP2 26.3.1", "known_error": "We have no test with 4f electrons in the core, and in our tests against HSE06 with spin–orbit coupling, r²SCAN's mean masses were 8% off for the electrons of 12 semiconductors and 13% off for the holes of nine, which were mostly too light."}, "notes": ["A carrier's mass is the harmonic mean over directions.", "The distance to the next band is the least at one k-point, among the states within 0.1 eV of the edge.", "Real 4f levels, which are left out, can lie within the gap, and then take the place of a band edge.", "Coordinates of k are in the reciprocal axes of the conventional cell.", "The remaining notes are on the crystal's structure and ground state.", "Pr and Ho are calculated as trivalent, with their 4f electrons held in the core, so those moments and levels are left out. Their PAW files are pslibrary's, regenerated with an added f projector that was set by agreement with VASP.", "The gap in r²SCAN+rVV10 is usually too narrow, but the 4f levels that are left out, above all Pr's and Tb's, can really lie inside a wide gap, and make the real one narrower still."], "structure": {"cell": {"a": 3.901, "c": 14.003}, "sites": [["Pr", "1a", 0, 0, 0], ["Ho", "1b", 0, 0, 0.5], ["H", "1c", "1/3", "2/3", 0], ["H", "1f", "2/3", "1/3", 0.5], ["Br", "2h", "1/3", "2/3", 0.3671], ["Br", "2i", "2/3", "1/3", 0.1429]], "relaxed_in": "r²SCAN+rVV10", "starting_structure": "a calculated one from the Open Quantum Materials Database"}, "values": {"electron_mass_mₑ": 2.9, "electron_masses_by_direction_mₑ": {"in the ab plane": 2.5, "along c": 4.2}, "electron_density_of_states_mass_mₑ": 6.9, "effective_density_of_conduction_states_at_300_K_per_cm3": 4.6e+20, "conduction_bottom_at": "near k = (0.09, 0.09, 0)", "distance_to_the_next_conduction_band_eV": 0.0, "hole_mass_mₑ": 3.0, "hole_masses_by_direction_mₑ": {"in the ab plane": 2.4, "along c": 5.5}, "hole_density_of_states_mass_mₑ": 3.5, "effective_density_of_valence_states_at_300_K_per_cm3": 1.6e+20, "valence_top_at": "Γ", "distance_to_the_next_valence_band_eV": 0.43}, "ground_state": {"method": "r²SCAN+rVV10", "program": "our DFT code", "energy_above_hull_meV_per_atom": 16, "magnetic_order_without_4f_moments": "none"}, "run_times": {"this_property": ["Our DFT code, r²SCAN+rVV10 single point with band energies (8 atoms, 72 k-points, bands at 32 k-points): 12 s on 4 vCPUs (Intel Xeon).", "Our DFT code, r²SCAN+rVV10 single point with band energies, 4 runs (8 atoms, 72 k-points): from 4 s (bands at 106 k-points) to 13 s (bands at 320 k-points) on 16 vCPUs, summing to 29 s.", "BoltzTraP2, band interpolation and Boltzmann transport (8 atoms, 5 bands, 267 irreducible k-points): 3 s on 4 vCPUs (AMD EPYC).", "Together these used 8.7 vCPU-minutes."]}}